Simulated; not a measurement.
{"formula": "Na2PbTcF8", "space_group": "P2/m", "property": "refractive index and optical absorption", "method": {"name": "r²SCAN by independent particles, moved to HSE06's gap, without excitons, local fields, phonons or spin–orbit coupling", "program": "dft", "known_error": "We have no test on magnets, and in our tests on 54 other crystals with direct gaps over 1.2 eV, it missed the refractive index measured below the gap by 3% on average."}, "notes": ["In a magnet one shift for all transitions is crude, and those within an ion's own shell, which colour many such crystals, are missing. With Pb, spin–orbit coupling could lower the edge by anything from almost nothing to about 1.2 eV, and no value from this spectrum is corrected for that. If p, d or f levels of Pb form a band edge, spin–orbit coupling mixes them, which can brighten a weak or forbidden transition, though not one that parity forbids, and can shrink the spread between polarisations.", "Spin–orbit coupling, which is left out, may change the gap and this spectrum.", "The onsets share the error of HSE06's gap. In our one test on a magnet of a 4d or 5d metal HSE06's gap was about 2 eV wider than the measured one, and in 44 magnetic insulators of 3d metals it missed by 0.7 eV on average.", "The remaining notes are on the crystal's structure and ground state.", "r²SCAN can choose the wrong magnetic order, or give one to a crystal that really has none."], "caution": "The crystal's structure or ground state is in some doubt; see the notes after the results.", "values": {"refractive_index_at_long_wavelengths": 1.61, "electronic_permittivity": 2.6, "refractive_index_at_589_nm": 1.64, "refractive_index_at_589_nm_by_polarisation": {"at 34° from c": 1.59, "at 36° from a": 1.66, "along b": 1.66}, "birefringence_at_long_wavelengths": 0.059, "birefringence_at_589_nm": 0.069, "abbe_number": 33, "onset_of_direct_absorption_at_1_per_μm_eV": 3.85, "onset_above_band_gap_eV": 0.02, "onset_of_direct_absorption_at_10_per_μm_eV": 3.89, "direct_absorption_at_589_nm_per_μm": 0, "efficiency_of_an_ideal_solar_cell_0.5_μm_thick_by_direct_absorption_percent": 0.2}, "structure": {"cell": {"a": 4.36, "b": 7.43, "c": 5.383, "beta": 92.2}, "sites": [["Na", "2i", 0, 0.2499, 0], ["Pb", "1g", 0.5, 0, 0.5], ["Tc", "1h", 0.5, 0.5, 0.5], ["F", "2m", 0.033, 0, 0.2476], ["F", "2n", 0.1436, 0.5, 0.2741], ["F", "4o", 0.3726, 0.3037, 0.7147]], "relaxed_in": "r²SCAN", "starting_structure": "a calculated one from the Alexandria database"}, "ground_state": {"method": "r²SCAN", "program": "dft", "energy_above_hull_meV_per_atom": 75, "magnetic_order": "antiferromagnetic"}, "notes_on_the_results": {"notes": ["Every transition is moved up by 1.19 eV, which makes the least direct gap 3.85 eV, as in HSE06. That is also its band gap, to within 0.02 eV.", "The transition across r²SCAN's least direct gap is forbidden or nearly so: its Kane energy 2|p|²/m is under 0.01 eV. No transition at that point up to 3.0 eV higher has a mean Kane energy of 1 eV. But absorption is strong just above that gap, so the transition across the least direct gap doesn't describe the edge.", "Some polarisation reaches 1 per μm at 3.85 eV, and at 4.09 eV all of them do, a spread of 0.24 eV. The first polarisation lies along b and the last nearly perpendicular to the ab plane, 90° apart.", "Up to 11 eV, the mean ε₂, smoothed by 0.1 eV, has peaks of 0.52 at 4.0 eV, 3.2 at 7.6 eV and 3.5 at 9.9 eV.", "The remaining notes are on the crystal's structure and ground state.", "The crystal's relaxation moved far from the starting structure.", "Without a U, the gap in r²SCAN of a compound with moments on an open d shell can be several times too narrow."]}, "run_times": {"this_property": ["HSE06 single point with band energies (24 atoms, 3×3×3 k-mesh, bands at 5 k-points, spin-polarised): 53 s on 16 vCPUs (Intel Xeon).", "r²SCAN single point with independent-particle optics (24 atoms, 120 k-points, 60-point k-mesh for the optics, 187 bands, k·p interpolation between the k-points, spin-polarised): 98 s on 16 vCPUs (Intel Xeon).", "r²SCAN single point with independent-particle optics (24 atoms, 120 k-points, 1 k-point for the optics, 49 empty bands, spin-polarised): 49 s on 16 vCPUs (Intel Xeon).", "Together these used 53 vCPU-minutes."]}}